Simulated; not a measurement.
{"formula": "Rb10Se4S", "space_group": "I4/m", "property": "spin–orbit splittings at the band edges", "method": {"name": "r²SCAN with spin–orbit coupling", "program": "dft", "known_error": "In our tests on 11 semiconductors with no atom heavier than tellurium, r²SCAN's split-off energies were typically 5% under the measured ones (in Carrier and Wei, arXiv:cond-mat/0403409), while its gaps are usually too narrow, and its spin splittings have had only one test against measurement (Sakano et al., arXiv:1205.3005)."}, "notes": ["The bands, and so the gap, were made self-consistent with spin–orbit coupling, with no atom moved.", "The crystal has an inversion, which with time reversal keeps every level twofold, so no band's spins are split.", "Coordinates of k are in the reciprocal axes of the conventional cell.", "The remaining notes are on the crystal's structure and ground state.", "The gap in r²SCAN+rVV10 is typically 20 to 30% too narrow, by our tests."], "values": {"r²SCAN_gap_without_the_coupling_eV": 2.28, "r²SCAN_gap_with_the_coupling_eV": 2.21, "valence_top_at": "zone-boundary point k = (1, 0, 0)", "conduction_bottom_at": "Γ", "valence_spin_splitting_meV": 0, "valence_spin_splitting_coefficient_α_eV_Å": 0, "conduction_spin_splitting_meV": 0, "conduction_spin_splitting_coefficient_α_eV_Å": 0}, "structure": {"cell": {"a": 12.529, "c": 7.926}, "sites": [["Rb", "4d", 0, 0.5, 0.25], ["Rb", "16i", 0.0984, 0.1965, 0.2452], ["Se", "8h", 0.2013, 0.3996, 0], ["S", "2a", 0, 0, 0]], "relaxed_in": "r²SCAN+rVV10", "starting_structure": "a calculated one from the Alexandria database"}, "ground_state": {"method": "r²SCAN+rVV10", "program": "dft", "energy_above_hull_meV_per_atom": 4, "magnetic_order": "none"}, "notes_on_the_results": {"notes": ["Without the coupling, neither edge is a threefold level that lies clear of the other bands, so no split-off energy is given."]}, "run_times": {"this_property": ["r²SCAN single point, 2 runs (15 atoms): 21 s (3×3×3 k-mesh) and 25 s (81 k-points) on 4 vCPUs (Intel Xeon).", "r²SCAN single point with band energies, 2 runs (15 atoms, 3×3×3 k-mesh): 12 s (bands at 27 k-points) and 13 s (bands at 25 k-points) on 16 vCPUs (Intel Xeon).", "r²SCAN+SOC single point with band energies (15 atoms, 3×3×3 k-mesh, with a search for the band edges over many further k-points): 16 s on 16 vCPUs (AMD EPYC).", "Together these used 14 vCPU-minutes."]}}